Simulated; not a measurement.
{"formula": "La3Ir7Zn2", "space_group": "R-3m", "property": "orbital make-up of the electronic states", "method": {"name": "r²SCAN, with Löwdin's projections of the states", "program": "our DFT code", "known_error": "In our tests on 61 crystals, our DFT code and VASP agreed within 0.05 eV on a centre and 1 point on a share nine times in ten, but another choice of orbitals often changes a share by 10 to 60% of itself, and typically moves a centre by 0.1 eV, or by 0.3 for an early metal's d and 0.7 for a metal's p."}, "notes": ["Our DFT code projects the states on free atoms' orbitals, made orthogonal by Löwdin's method, and our own script averages over energy, so counts and shares are approximate.", "A shell's centre is the mean energy of the middle 80% of its filled states, over all its element's atoms, and its marks are the means around their 10% and 90% points. Its count includes its share of the bonds, so a formally empty shell has one too.", "In our tests against measurement (in arXiv:1505.05245 and arXiv:2007.11150), r²SCAN put the d states of Zn and Cd 1.6 to 3.2 eV too high.", "Energies are from the Fermi level, and states are counted down to −12 eV, or −17 for La 5d and Zn 3d. A shell may have gaps between its marks, so its centre is a mean and needn't be a level. Weight in a distant band can pull a mark far out, and the centre too.", "Densities of states are of both spins, and are converged to about 5%, except beside narrow peaks and in dips. Those at the Fermi level are averaged over about 0.1 eV, so beside a steep edge they take in its tail.", "The rest of the states lies in shells that aren't named, such as most elements' outer s, or in no orbital, as between the atoms. Most metals' empty p shells aren't projected on, so their neighbours' counts and shares take in part of that weight.", "The d shell of La is wide enough to take in part of the neighbours' states, so its weight in the filled states and at the Fermi level can be too high.", "The f shell of La is empty in the free atom, so its count is mixed in from other states, and its weight in the filled states and at the Fermi level depends much on the projection.", "These states are calculated without spin–orbit coupling, which would split Ir 5d."], "structure": {"cell": {"a": 5.48, "c": 25.194}, "sites": [["La", "3a", 0, 0, 0], ["La", "6c", 0, 0, 0.1399], ["Ir", "3b", 0, 0, 0.5], ["Ir", "18h", 0.1643, 0.8357, 0.2517], ["Zn", "6c", 0, 0, 0.3349]], "relaxed_in": "r²SCAN", "starting_structure": "a calculated one from the Alexandria database"}, "values": {"filled_shells": {"La 5d": {"electrons_per_atom": 2.3, "centre_eV": -3.14, "lower_mark_eV": -6.0, "upper_mark_eV": -0.9}, "La 4f": {"electrons_per_atom": 0.2, "centre_eV": -2.09, "lower_mark_eV": -4.5, "upper_mark_eV": -0.5}, "Ir 5d": {"electrons_per_atom": 8.0, "centre_eV": -2.82, "lower_mark_eV": -5.1, "upper_mark_eV": -0.8}, "Zn 3d": {"electrons_per_atom": 9.9, "centre_eV": -7.43, "lower_mark_eV": -7.6, "upper_mark_eV": -6.5}}, "states_at_the_fermi_level_per_eV_per_atom": 0.39, "mean_states_per_eV_per_atom_in_ranges_from_the_fermi_level": {"−1.5 to 0 eV": 0.93, "−0.3 to 0 eV": 0.39, "0 to 0.3 eV": 0.66, "0 to 1.5 eV": 0.56}, "shares_at_the_fermi_level_percent": {"Ir 5d": 57, "La 5d": 20, "La 4f": 3, "Zn 3d": 1, "the rest": 20}, "states_at_the_fermi_level_per_eV_per_atom_of_its_element": {"La 5d": 0.31, "La 4f": 0.049, "Ir 5d": 0.38, "Zn 3d": 0.014}}, "ground_state": {"method": "r²SCAN", "program": "our DFT code", "energy_above_hull_meV_per_atom": 0, "magnetic_order": "none"}, "notes_on_the_results": {"notes": ["Within 1.5 eV of the Fermi level the density of states, per eV and atom and averaged over about 0.1 eV, is highest (1.54) at −1.00 eV. Within 1.5 eV of the Fermi level it is lowest (0.30) at +1.25 eV."]}, "run_times": {"this_property": ["Our DFT code, r²SCAN single point with density of states (12 atoms, 8×8×8 k-mesh, 14×14×14 k-mesh for the density of states): 45 s on 16 vCPUs (AMD EPYC)."]}}